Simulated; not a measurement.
{"formula": "Na4Sc3CrO8", "space_group": "R-3m", "property": "altermagnetism and spin splitting", "method": {"name": "r²SCAN+U (U = 1 eV on Cr)", "program": "dft", "known_error": "Its classing of a given order agreed with a second analysis for all 137 antiferromagnets in our tests, so it is as sure as the calculated order and structure."}, "notes": ["These values belong to the calculated collinear order, which may well not be the real one, and another order would have others.", "The remaining notes are on the crystal's structure and ground state.", "In our tests on oxides, the gap in r²SCAN with a U missed measured ones by 0.5 eV on average, and was about as often too wide as too narrow.", "r²SCAN+U can choose the wrong magnetic order, or give one to a crystal that really has none."], "values": {"is_altermagnet": false, "largest_spin_moment_within_a_sphere_μB": 2.5}, "structure": {"cell": {"a": 6.221, "c": 16.14}, "sites": [["Na", "3a", 0, 0, 0], ["Na", "9e", 0.5, 0, 0], ["Sc", "9d", 0.5, 0, 0.5], ["Cr", "3b", 0, 0, 0.5], ["O", "6c", 0, 0, 0.235], ["O", "18h", 0.1623, 0.8377, 0.5677]], "relaxed_in": "r²SCAN+U (U = 1 eV on Cr)", "starting_structure": "a calculated one from the Alexandria database"}, "ground_state": {"method": "r²SCAN+U", "program": "dft", "energy_above_hull_meV_per_atom": 18, "magnetic_order": "antiferromagnetic"}, "notes_on_the_results": {"notes": ["In the calculated order, spins are opposed in 2/3 of the Cr–Cr pairs at 6.22 Å and in 2/3 at 6.47 Å. The real crystal's pattern can be another.", "It isn't an altermagnet, since a translation takes one spin's atoms to the other's, which makes the two spins' bands the same at every k-point. None of the orders that were searched is one."]}}